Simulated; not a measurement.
{"formula": "LiScP2O7", "space_group": "P2_1", "property": "effective masses", "method": {"name": "r²SCAN without spin–orbit coupling or phonons, as the bare bands' conductivity masses, averaged over each edge's carriers at 300 K", "program": "The DFT code and BoltzTraP2 26.3.1"}, "notes": ["A carrier's mass is the harmonic mean over directions.", "The distance to the next band is the least at one k-point, among the states within 0.1 eV of the edge.", "A density-of-states mass gives the effective density of states at 300 K, and can lie under the conductivity mass where a band isn't parabolic.", "Coordinates of k are in the reciprocal axes of the conventional cell.", "The remaining notes are on the crystal's structure and ground state.", "The gap in r²SCAN is typically 20 to 30% too narrow, by our tests."], "caution": "Some of these results are doubtful; see the notes after them.", "values": {"electron_mass_mₑ": 5.6, "electron_masses_by_direction_mₑ": {"along b": 4.7, "along [101]": 5.6, "at 20° from [10−1]": 7.2}, "electron_density_of_states_mass_mₑ": 4.6, "effective_density_of_conduction_states_at_300_K_per_cm3": 2.4e+20, "conduction_bottom_at": "zone-boundary point k = (0.5, 0, 0)", "distance_to_the_next_conduction_band_eV": 0.06, "hole_mass_mₑ": 8.2, "hole_masses_by_direction_mₑ": {"at 5° from a": 3.4, "at 5° from the normal to the ab plane": 26, "along b": 32}, "hole_density_of_states_mass_mₑ": 12, "effective_density_of_valence_states_at_300_K_per_cm3": 1e+21, "valence_top_at": "near k = (0.05, 0, 0.34)", "distance_to_the_next_valence_band_eV": 0.0}, "structure": {"cell": {"a": 4.942, "b": 8.392, "c": 7.066, "beta": 109.56}, "sites": [["Li", "2a", 0.1831, 0, 0.1604], ["Sc", "2a", 0.2142, 0.3543, 0.2321], ["P", "2a", 0.2086, 0.0684, 0.5782], ["P", "2a", 0.4044, 0.676, 0.0325], ["O", "2a", 0.0523, 0.5301, 0.3657], ["O", "2a", 0.1377, 0.1522, 0.3765], ["O", "2a", 0.2025, 0.8185, 0.992], ["O", "2a", 0.2419, 0.5192, 0.0145], ["O", "2a", 0.3988, 0.1974, 0.7364], ["O", "2a", 0.3914, 0.9221, 0.5838], ["O", "2a", 0.3966, 0.1762, 0.0912]], "relaxed_in": "r²SCAN", "starting_structure": "a measured one from the Crystallography Open Database"}, "ground_state": {"method": "r²SCAN", "program": "dft", "energy_above_hull_meV_per_atom": 0, "magnetic_order": "none"}, "notes_on_the_results": {"on_the_method": {"known_error": "We have no test on bands as narrow as its electrons' and holes', whose masses depend strongly on the functional, and whose real carriers often hop as small polarons."}}, "run_times": {"this_property": ["r²SCAN single point with band energies, 5 runs (22 atoms, 40 k-points): from 11 s (bands at 42 k-points) to 63 s (bands at 290 k-points) on 16 vCPUs, summing to 2.5 min.", "r²SCAN single point with band energies (22 atoms, 40 k-points, bands at 1 k-point): 17 s on 4 vCPUs (AMD EPYC).", "BoltzTraP2, band interpolation and Boltzmann transport (22 atoms, 10 bands, 357 irreducible k-points): 9 s on 4 vCPUs (AMD EPYC).", "Together these used 42 vCPU-minutes."]}}